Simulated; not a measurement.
{"formula": "NpRh3Zn2", "space_group": "P-3m1", "property": "magnetic ground state among collinear orders", "method": {"name": "r²SCAN", "program": "dft", "known_error": "On compounds of Ce, Yb and the actinides in our tests, it told rightly whether a magnet has a net moment or is an antiferromagnet in 29 of 41, and gave moments to 30 of 43 that have no magnetic order."}, "notes": ["The moments are spins alone, and a site's is that within a sphere whose radius is about 0.4 of its atom's shortest bond.", "A label such as Rh1 counts that element's sites, in the structure's order.", "The values with spin–orbit coupling rest on a further run, with no atom moved and the spins started along c. All the others leave it out. A small change in an actinide's spin doesn't show that the coupling matters little.", "The polarisation is averaged over about 0.1 eV.", "A partly filled 5f shell has several states in r²SCAN, and a calculation can end in one that is up to 0.1 eV per atom above the lowest, with another gap and another ranking of the magnetic orders. In our tests, r²SCAN's volumes for metals with moments on uranium, plutonium or americium ran from 6% too small to 15% too large.", "The moments on neptunium are the spins alone, without the orbital moment, which opposes the spin and is usually as large or larger. The real moments on neptunium, and their order, may be quite different, and in many such metals they vanish.", "The fillings of the 5f orbitals in these states weren't compared, so some of the difference between them may not be a coupling of the spins.", "DFT can miss strong correlation in the 5f bands of neptunium, so the real states at the Fermi level may be quite different.", "r²SCAN can give a metal moments that are too large, or that the real one lacks, and can choose the wrong order."], "caution": "Some of these results are doubtful; see the notes after them.", "values": {"magnetic_order": "ferromagnetic", "kind_of_order_is_decided_in_this_method": true, "net_moment_μB_per_formula_unit": 3.19, "magnetisation_T": 0.4, "site_moments_μB": {"Np": 3.04, "Rh1": -0.07, "Rh2": -0.13}, "spin_polarisation_at_fermi_level_percent": 54, "with_spin_orbit": {"sizes_of_spin_moments_μB": {"Np": 2.8}, "net_spin_moment_μB_per_formula_unit": 2.93}, "without_it_on_the_same_k_points": {"sizes_of_spin_moments_μB": {"Np": 3.05}, "net_spin_moment_μB_per_formula_unit": 3.19}, "list_of_orders": [{"order": "parallel spins", "energy_meV_per_magnetic_atom": 0}, {"order": "spins opposed in none of the Np–Np pairs at 4.44 Å and half at 5.44 Å", "energy_meV_per_magnetic_atom": 36}, {"order": "spins opposed in none of the Np–Np pairs at 4.44 Å and all at 5.44 Å", "energy_meV_per_magnetic_atom": 47}, {"order": "spins opposed in 2/3 of the Np–Np pairs at 4.44 Å and none at 5.44 Å", "energy_meV_per_magnetic_atom": 59}]}, "structure": {"cell": {"a": 4.437, "c": 5.437}, "sites": [["Np", "1a", 0, 0, 0], ["Rh", "1b", 0, 0, 0.5], ["Rh", "2d", "1/3", "2/3", 0.1925], ["Zn", "2d", "1/3", "2/3", 0.6616]], "relaxed_in": "r²SCAN", "starting_structure": "a calculated one from the Alexandria database"}, "ground_state": {"method": "r²SCAN", "program": "dft", "energy_above_hull_meV_per_atom": 0}, "notes_on_the_results": {"notes": ["By their coarse meshes of k-points, the list's energies can be several meV off.", "This is the lowest state found from five collinear starts. The list's distances and energies, per Np, are from rougher runs with fewer k-points, on the structure relaxed from parallel spins. With the two compared states relaxed and with the full k-points, the best other state (spins opposed in none of the pairs at 4.44 Å and all at 5.44 Å) lies 37 meV per Np higher. The list leaves out further states, from +71 up.", "Spin–orbit coupling takes the ground state's density of states at the Fermi level from 0.48 to 0.73 per eV per atom. So large a change may come from a sharp peak, and is then unreliable."]}}